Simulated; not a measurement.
{"step": "CH2C* → CHC* + H*", "face": "Mo(110)", "about": "Part of a network of reactions for the thermal atomic layer deposition of Mo on itself. The slab was cut from the crystal at rev-vdW-DF2's lattice (a = 3.149 Å), and is 6.7 Å thick, with its lowest 50% of atoms held. In rev-vdW-DF2's tests of this slab with Cl, CO and an adatom, a finer k-mesh than the energies' moved an energy of adsorption by up to 0.03 eV (1.5%), a wider cell (where the site was the same) by 0.02 eV (0.8%), and more held layers by 0.02 eV (0.9%), where the percentages are of those energies' mean size. ", "method": "Plane-wave PAW DFT in our DFT code. rev-vdW-DF2 made the structures and vibrations, from starts that learned potentials proposed, and r²SCAN+rVV10, optB88-vdW and RPBE are single points on those structures. optB88-vdW is close kin to rev-vdW-DF2, so their agreement shows little, and RPBE has no dispersion, so it binds large fragments too weakly. A star marks what is adsorbed. Each fragment is alone in its cell on a clean face, where a film that grows is crowded and rough. Energies are electronic, with no zero-point energy unless they say so. The slab is Mo64, with its lowest 32 atoms held, in a cell of 1.12 nm² by 22.5 Å, with a dipole correction. Its k-mesh is 2×2 shifted for structures and 3×3 for energies, which are extrapolated from a Gaussian smearing of 0.2 eV. Each energy had a search for lower electronic states. rev-vdW-DF2's also tested for a magnet, and the other methods have spin only where it found one. Wavenumbers are with the slab held still, so by the reduced mass the stretch of a bond to one of its atoms is too low, by up to about half where that atom is much the lighter. Reactants and products are each at their lowest found, and apart, from runs that aren't among those timed here. Atoms count as bonded within 1.22 times the sum of their covalent radii plus 0.1 Å, and hollows of different stacking aren't told apart.", "search": "The learned potential PET-MAD began 18 scans and 40 guesses with the bonds half made, and refined the lowest, which it also tried at 24 other places. Another learned potential climbed from 32 copies of the lowest tops. DFT tried 2 of the lowest paths, and a lower one may exist. Moves between sites and conformers are taken to be faster than the step. One calculator jumped between all these structures, which is the likely cause of any warning on its trajectory's energy.", "known_errors": ["Against 15 barriers of small molecules on Ru, Rh, Ir and NiAl, derived from measurements (three are those of functionals that match molecular beams, one of them RPBE), the mean absolute error was 0.41 eV (46% of the mean size) in rev-vdW-DF2, 0.50 (55%) in r²SCAN+rVV10, 0.35 (39%) in optB88-vdW and 0.16 (18%) in RPBE. On average rev-vdW-DF2 put the 7 from the gas 0.56 eV (77%) too low, the 5 splittings on the surface 0.29 eV (31%) too low and the 3 recombinations 0.28 eV (22%) too high. In rev-vdW-DF2, 29 differences between them of over 0.2 eV (0.87 on average) were 58% off, and 86% had the right sign. So rev-vdW-DF2 missed our pass mark (0.2 eV and 25%, with differences under 50% off and 85% right in sign). RPBE met it. Trends between faces are barely tested. No measured case had a halogen, a precursor or a large ligand, or was on Mo or a silicide.", "A random 162 steps were searched again on PET-MAD alone, about three times as hard and from another seed. In rev-vdW-DF2 its top was over 0.1 eV lower (about 14% of a typical barrier) in 24, and that much higher in 11. Only 10 of the lower ones were converged saddles that lead to the products, and those were at most 0.5 eV lower.", "As a test of the program alone, VASP made r²SCAN+rVV10 single points on the same structures for 1099 steps of smaller fragments without spin. Its barriers differed from our DFT code's by a mean 0.004 eV (0.6% of their mean size), and by at most 0.03."], "outcome": "The top is a saddle that was converged on DFT's forces, with a negative curvature along its mode. DFT relaxations from its two sides gave the structures before and after it. Those could stop at 0.05 eV/Å, so either may be a shelf and no true minimum. The saddle's mode hardly changes the reacting C–H distance, so it's mainly another motion, such as a turn, a slide or an approach to the slab.", "top_above_the_reactants_eV": {"rev-vdW-DF2": 0.1, "r²SCAN+rVV10": 0.08, "optB88-vdW": 0.13, "RPBE": 0.14, "range": "0.06 eV, 53% of their mean size (0.05 eV without RPBE)"}, "reaction_energy_eV": {"rev-vdW-DF2": -0.94, "r²SCAN+rVV10": -1.05, "optB88-vdW": -0.9, "RPBE": -0.88, "range": "0.17 eV, 18% of their mean size (0.15 eV without RPBE)", "signs": "agree"}, "rates": {"about": "By transition-state theory, at kT/h over the highest in free energy of the top and the two sides, with no tunnelling, diffusion or count of equivalent paths. Where two fragments meet, a constant is per site, and is to be multiplied by both coverages. The adsorbate's atoms vibrate harmonically on a rigid slab, with imaginary modes and those under 50 cm⁻¹ raised to that, which understates the entropy of what is loosely bound.", "°C": [200, 300, 400], "forward": {"rev-vdW-DF2_zero_point_change_to_the_top_eV": -0.03, "rev-vdW-DF2_prefactor_over_the_top_at_300_°C_per_s": "2.8e+12", "log10_rate_constant_per_s": {"rev-vdW-DF2": [11.7, 11.8, 11.9], "r²SCAN+rVV10": [11.9, 12.0, 12.1], "optB88-vdW": [11.4, 11.6, 11.7], "RPBE": [11.3, 11.5, 11.7], "range": [0.6, 0.5, 0.4], "range_without_RPBE": [0.5, 0.4, 0.4]}}, "backward": {"rev-vdW-DF2_zero_point_change_to_the_top_eV": 0.06, "rev-vdW-DF2_prefactor_over_the_top_at_300_°C_per_s": "7.8e+12", "log10_rate_constant_per_s": {"rev-vdW-DF2": [1.1, 3.2, 4.6], "r²SCAN+rVV10": [0.3, 2.5, 4.0], "optB88-vdW": [1.3, 3.3, 4.8], "RPBE": [1.5, 3.5, 4.9], "range": [1.2, 1.0, 0.9], "range_without_RPBE": [1.0, 0.8, 0.8]}}}, "in_rev-vdW-DF2": {"apart": {"CH2C*": "C to 3 Mo; C to 2 Mo", "CHC*": "C to 3 Mo (×2)", "H*": "H to 3 Mo"}, "along_the_path": {"before": {"eV_against_the_top_on_the_structures_mesh": -0.1, "parting_C2–H3_Å": 1.13, "bonded": "C to 3 Mo; C to 2 Mo"}, "top": {"eV_against_the_top_on_the_structures_mesh": 0.0, "parting_C2–H3_Å": 1.19, "bonded": "C to 3 Mo (×2); H to 1 Mo"}, "after": {"eV_against_the_top_on_the_structures_mesh": -1.11, "parting_C2–H3_Å": 3.22, "bonded": "C to 3 Mo (×2); H to 3 Mo"}}, "at_the_top": {"bonds_to_the_slab_Å": {"C1–Mo(s)": [2.02, 2.15, 2.15], "C2–Mo(s)": [2.3, 2.42, 2.62], "H3–Mo(s)": [2.06]}, "own_bonds_Å": {"C1–C2": 1.44, "C2–H3": 1.19, "C2–H4": 1.1}, "bader_charge_e": -1.2, "bader_charges_e": {"C1": -0.85, "C2": -0.37, "H3": -0.06, "H4": 0.07}, "work_function_eV": {"clean": 4.84, "with_it": 4.66}, "d_band_centre_of_the_bonded_atoms_when_clean_eV": -0.21, "largest_move_of_a_slab_atom_Å": 0.15, "wavenumbers_cm-1": "138i 283 365 415 498 630 914 969 1145 1344 2033 2968", "structure_Å": "C1 0.00 0.00 1.30; C2 1.22 -0.59 1.79; H3 1.25 -1.78 1.71; H4 1.57 -0.38 2.81; Mo(s) 1.50 0.87 0.04; Mo(s) -0.40 -1.70 0.04; Mo(s) -1.33 0.96 0.11; Mo(s) 2.49 -1.71 0.07"}}, "run_times": ["a search for a fragment's poses with the learned potential PET-MAD (68 atoms): 63 s on 16 vCPUs (AMD EPYC).", "a search for a step's saddles with the learned potential PET-MAD (68 atoms): 283 s on 16 vCPUs (AMD EPYC).", "rev-vdW-DF2 search for a saddle and its ends in our DFT code, with the learned potential PET-MAD choosing the steps (68 atoms): 573 s on 16 vCPUs (AMD EPYC).", "rev-vdW-DF2 relaxation of a slab in our DFT code (64 atoms): 29 s on 16 vCPUs (AMD EPYC).", "rev-vdW-DF2 single point on a slab in our DFT code, with a search for lower electronic states, 3 runs (64 to 68 atoms): 19 to 280 s each on 16 vCPUs (AMD EPYC).", "r²SCAN+rVV10 single point on a slab in our DFT code, with a search for lower electronic states, 2 runs (64 to 68 atoms): 114 to 123 s each on 16 vCPUs (AMD EPYC).", "optB88-vdW single point on a slab in our DFT code, with a search for lower electronic states, 2 runs (64 to 68 atoms): 37 to 51 s each on 16 vCPUs (AMD EPYC).", "RPBE single point on a slab in our DFT code, with a search for lower electronic states, 2 runs (64 to 68 atoms): 28 to 32 s each on 16 vCPUs (AMD EPYC).", "searches for saddles and their ends with a learned potential, and not DFT (68 atoms): 19 s on one shared H100.", "rev-vdW-DF2 force constants of an adsorbate by finite differences in our DFT code (68 atoms): 275 s on 16 vCPUs (AMD EPYC)."]}